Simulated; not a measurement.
{"formula": "C9H9Br2CuN2", "space_group": "C2/m", "property": "Seebeck coefficient against doping and temperature", "of": {"carriers": "holes"}, "method": {"name": "Boltzmann equation at a constant relaxation time, on r²SCAN's bands with spin–orbit coupling and without rVV10", "program": "The DFT code and BoltzTraP2 26.3.1", "known_error": "In our tests on 18 doped crystals with gaps under 1 eV in r²SCAN, it missed 76 measured coefficients by 24 μV/K in the median, and nine in ten by under 100. Our checks add no k-points between the lines that a note describes, so a value can occasionally be off by several times what they show, above all where many bands cross near an edge, as in a supercell."}, "notes": ["The undoped values hang on the gap, and the coefficient above all on the assumption that electrons and holes have the same relaxation time.", "Each mass is that of one parabolic band with as many holes and the same conductivity or Seebeck coefficient. Those are of the holes alone, and count the undoped crystal's own among them.", "While one sign of carrier conducts, the coefficient depends on how the relaxation time changes with energy, and not on its length. The second set of values has scattering in proportion to the density of states, which in doped crystals missed measurements by more, nearly always falling short, and sometimes had the wrong sign.", "Doping only moves the Fermi level in the static crystal's bands, which is crude at 10²¹ per cm³. Phonon drag and polarons are left out, and whether the crystal can be so doped or so heated isn't calculated.", "The remaining notes are on the crystal's structure and ground state.", "r²SCAN binds monovalent Cu in halides too weakly against divalent Cu and the metal, by 0.3 to 0.5 eV for each Cu atom in our tests against measurement. So it makes the real CuCl, CuBr and CuI unstable, and halides with less Cu too stable.", "r²SCAN+rVV10 puts Cu's and Ag's filled d levels too high, so such a compound's gap is typically 0.6 to 1.1 eV too narrow, and can close."], "caution": "Some of these results are doubtful; see the notes after them.", "structure": {"cell": {"a": 15.306, "b": 6.165, "c": 10.927, "beta": 97.45}, "sites": [["N", "4i", 0.1091, 0, 0.5449], ["N", "4i", 0.2101, 0, 0.775], ["H", "4i", 0.0015, 0, 0.6405], ["H", "4i", 0.0926, 0, 0.8491], ["H", "4i", 0.1973, 0, 0.3585], ["H", "4i", 0.2167, 0, 0.9664], ["H", "4i", 0.3612, 0, 0.3711], ["H", "4i", 0.386, 0, 0.7662], ["H", "4i", 0.4531, 0, 0.5765], ["H", "8j", 0.1965, 0.3558, 0.0934], ["Cu", "4g", 0, 0.288, 0], ["C", "4i", 0.0729, 0, 0.6476], ["C", "4i", 0.1228, 0, 0.7649], ["C", "4i", 0.1984, 0, 0.5546], ["C", "4i", 0.2394, 0, 0.4465], ["C", "4i", 0.2523, 0, 0.671], ["C", "4i", 0.2618, 0, 0.8973], ["C", "4i", 0.3297, 0, 0.4547], ["C", "4i", 0.3443, 0, 0.6783], ["C", "4i", 0.3818, 0, 0.5704], ["Br", "4i", 0.0921, 0, 0.121], ["Br", "4i", 0.4252, 0, 0.1441]], "relaxed_in": "r²SCAN+rVV10", "starting_structure": "a measured one from the Crystallography Open Database"}, "values": {"net_doping_per_cm3": [1e+18, 1e+19, 1e+20, 1e+21], "seebeck_coefficient_microvolt_per_K": {"300 K": [-220, 430, 389, 185], "600 K": [-160, -148, -13, 190], "900 K": [-112, -110, -89, 103]}, "seebeck_coefficient_with_scattering_by_density_of_states_microvolt_per_K": {"300 K": [-440, 256, 432, 235], "600 K": [-281, -275, -174, 210], "900 K": [-230, -229, -217, 13]}, "seebeck_coefficient_by_axis_microvolt_per_K": {"best conducting": {"300 K": [67, 517, 386, 182], "600 K": [-106, -90, 69, 196], "900 K": [-99, -96, -68, 128]}, "second": {"300 K": [-537, -46, 408, 211], "600 K": [-250, -250, -220, 145], "900 K": [-150, -150, -151, -44]}, "third": {"300 K": [-507, 55, 421, 228], "600 K": [-237, -234, -173, 165], "900 K": [-133, -133, -127, 1]}}, "conductivity_over_relaxation_time_1e18_per_ohm_m_s": {"300 K": [0.014, 0.02, 0.17, 1.6], "600 K": [0.44, 0.43, 0.38, 1.3], "900 K": [1.3, 1.3, 1.2, 1.4]}, "conductivity_over_relaxation_time_by_axis_1e18_per_ohm_m_s": {"best conducting": {"300 K": [0.021, 0.05, 0.45, 4.3], "600 K": [0.83, 0.82, 0.82, 3.4], "900 K": [2.9, 2.9, 2.7, 3.6]}, "second": {"300 K": [0.016, 0.0075, 0.038, 0.39], "600 K": [0.41, 0.39, 0.27, 0.35], "900 K": [0.88, 0.87, 0.79, 0.5]}, "third": {"300 K": [0.0033, 0.0019, 0.01, 0.11], "600 K": [0.1, 0.097, 0.07, 0.11], "900 K": [0.24, 0.24, 0.22, 0.17]}}, "undoped_seebeck_coefficient_microvolt_per_K": {"300 K": -330, "600 K": -161, "900 K": -112}, "undoped_seebeck_coefficient_with_scattering_by_density_of_states_microvolt_per_K": {"300 K": -487, "600 K": -281, "900 K": -230}, "undoped_seebeck_coefficient_by_axis_microvolt_per_K": {"best conducting": {"300 K": -87, "600 K": -108, "900 K": -99}, "second": {"300 K": -543, "600 K": -250, "900 K": -150}, "third": {"300 K": -536, "600 K": -237, "900 K": -133}}, "undoped_conductivity_over_relaxation_time_1e18_per_ohm_m_s": {"300 K": 0.015, "600 K": 0.45, "900 K": 1.3}, "undoped_conductivity_over_relaxation_time_by_axis_1e18_per_ohm_m_s": {"best conducting": {"300 K": 0.021, "600 K": 0.83, "900 K": 2.9}, "second": {"300 K": 0.02, "600 K": 0.41, "900 K": 0.88}, "third": {"300 K": 0.0041, "600 K": 0.1, "900 K": 0.24}}, "undoped_carriers_of_each_sign_per_cm3": {"300 K": 2e+18, "600 K": 8.3e+19, "900 K": 3.1e+20}, "fermi_level_below_the_valence_band_top_eV": {"300 K": [-0.17, -0.14, -0.08, -0.01], "600 K": [-0.19, -0.19, -0.16, -0.05], "900 K": [-0.2, -0.2, -0.19, -0.1]}, "conductivity_mass_in_electron_masses": {"300 K": [17, 17, 17, 18], "600 K": [22, 22, 22, 23], "900 K": [26, 26, 26, 27]}, "seebeck_mass_in_electron_masses": {"300 K": [9.8, 9.8, 9.7, 8.4], "600 K": [5.6, 5.6, 5.6, 5.1], "900 K": [4.2, 4.2, 4.2, 4.0]}, "highest_power_factor_over_relaxation_time_1e10_W_per_m_K2_s": {"300 K": 5.5, "600 K": 4.6, "900 K": 1.5}, "doping_at_that_power_factor_per_cm3": {"300 K": 9e+20, "600 K": 1e+21, "900 K": 1e+21}, "seebeck_coefficient_at_that_power_factor_microvolt_per_K": {"300 K": 196, "600 K": 190, "900 K": 103}, "gap_of_these_bands_eV": 0.32}, "ground_state": {"method": "r²SCAN+rVV10", "program": "dft", "energy_above_hull_meV_per_atom": 247, "magnetic_order": "none"}, "notes_on_the_results": {"notes": ["The undoped crystal's own electrons and holes change the coefficient by 10 μV/K or more up to 10¹⁹ per cm³ at 300 K, up to 10²¹ at 600 K and up to 10²¹ at 900 K, and the second set's often at heavier doping and lower temperature too. Those values, of which some even have their sign reversed, hang on the gap, and on giving electrons and holes the same relaxation time. r²SCAN usually makes a gap too narrow. HSE06 gives these bands a gap of 1.20 eV.", "The holes are so heavy that they may hop rather than move in bands, which the calculation assumes.", "The bands have a gap of 0.32 eV, against a gap of 0.33 eV without spin–orbit coupling.", "Within 0.3 eV of their top, the valence bands have maxima at the zone-boundary point k = (0.5, 0.5, 0) (one valley, shared by 2 bands) and at a point near k = (0.69, 0.19, 0.08) (2 valleys, 0.20 eV lower). Here k is in the reciprocal axes of the conventional cell. Valleys with a barrier of under 15 meV between them count as one. Where two bands cross, the interpolation can make the crossing look like a valley.", "The sums count the calculated bands' states within 1.2 eV of the band edges, with BoltzTraP2's limit on the Fermi function's argument (fd._FD_XMAX) set to 60. For the second set, our script finds the mean squared velocity at each energy in bins of 0.005 meV, on up to eight randomly shifted k-meshes.", "BoltzTraP2 interpolated the bands from 924 k-points that symmetry leaves distinct, and misses further points near the edges by about 2 meV. The crystal's lattice planes lie up to 10.8 Å apart, so each k-point near a band edge was put on a line of 16 across the zone, at right angles to those planes. As a check, the sums were repeated with lines of half as many, and with a Fourier series that is smoother from one line to the next, each time with other random shifts. That changes the given tables of Seebeck coefficients and conductivities by 2% or less, with a coefficient's size taken as at least 86 μV/K and at most 500.", "The values without an axis are for grains of all orientations side by side. In so low a symmetry the axes are the conductivity's principal ones, which are found anew at each doping and temperature. It can conduct under 5% as well along the third as it does at best, so the coefficient there is of little use, and a few carriers of the other sign can set it.", "The highest power factor is sought among the dopings of 10¹⁷ to 10²¹ per cm³ that give the coefficient the carriers' own sign, and leave the Fermi level within 0.5 eV of the gap. At 600 and 900 K it is still rising at one of those limits."]}, "run_times": {"this_property": ["r²SCAN single point, 2 runs (46 atoms): 7 s (24 k-points) and 12 s (72 k-points) on 16 vCPUs (AMD EPYC).", "r²SCAN single point with band energies, 3 runs (46 atoms, 50 k-points): from 11 s (bands at 34 k-points) to 25 s (bands at 101 k-points) on 16 vCPUs (AMD EPYC), summing to 52 s.", "r²SCAN+SOC single point with band energies, 2 runs (46 atoms, 50 k-points): 29 s (bands at 25 k-points) and 2.9 min (bands at 116 k-points) on 16 vCPUs.", "r²SCAN+SOC single point with band energies, 4 runs (46 atoms, 50 k-points): from 4.2 min (bands at 208 k-points) to 6.2 min (bands at 207 k-points) on 16 vCPUs (Intel Xeon), summing to 21 min.", "BoltzTraP2, band interpolation and Boltzmann transport, 3 runs (46 atoms, 11 bands): from 8 s (468 irreducible k-points) to 14 s (924 irreducible k-points) on 4 vCPUs (AMD EPYC), summing to 34 s.", "BoltzTraP2, band interpolation and search for valleys (46 atoms, 11 bands, 101 irreducible k-points): 2 s on 4 vCPUs (AMD EPYC).", "Together these used 6.8 vCPU-hours."]}}